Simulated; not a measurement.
{"formula": "Zn2Sn3O8", "space_group": "P6_3mc", "property": "Mössbauer parameters", "of": {"nucleus": "119Sn"}, "method": {"name": "r²SCAN", "program": "dft", "known_error": "In our tests its isomer shifts missed 27 measured ones by 0.12 mm/s on average, and its splittings were typically a quarter off, and too large for tin(II)."}, "notes": ["The parameters are for atoms at rest. Velocities are for the γ ray of 23.87 keV. The splitting has the sign of eQVzz, for the excited level's tabulated quadrupole moment Q of −132 mb (Stone, IAEA, INDC(NDS)-0833, 2021).", "The isomer shift is against CaSnO₃ or SnO₂, from the density at the nucleus by a straight line that is fitted to the measured shifts of 27 sites. How well it ranks similar crystals hasn't been tested.", "Spin–orbit coupling is left out, which can move the gradients at and beside Sn. In our tests it moved some heavy elements' by next to nothing, and Bi's in Bi₂Se₃ by over half.", "The remaining notes are on the crystal's structure and ground state.", "The gap of an oxide of Zn, Cd, In or tetravalent Sn in r²SCAN is often half the real one."], "caution": "The crystal's structure or ground state is in some doubt; see the notes after the results.", "values": {"sites": {"Sn": {"isomer_shift_mm_per_s": 0.24, "quadrupole_splitting_mm_per_s": -0.84, "Vzz_1e21_V_per_m2": 10.0, "asymmetry": 0.23, "Vzz_axis": "at 75° to its shortest bond (to O)"}}}, "structure": {"cell": {"a": 6.249, "c": 9.31}, "sites": [["Zn", "2b", "1/3", "2/3", 0], ["Zn", "2b", "1/3", "2/3", 0.3648], ["Sn", "6c", 0.1641, 0.8359, 0.6609], ["O", "2a", 0, 0, 0.0473], ["O", "2b", "1/3", "2/3", 0.7789], ["O", "6c", 0.1661, 0.8339, 0.267], ["O", "6c", 0.484, 0.516, 0.5357]], "relaxed_in": "r²SCAN", "starting_structure": "a calculated one from the Materials Project"}, "ground_state": {"method": "r²SCAN", "program": "dft", "energy_above_hull_meV_per_atom": 84, "magnetic_order": "none"}, "notes_on_the_results": {"notes": ["By Löwdin's projections, Sn's valence shell holds 0.84 s and 1.48 p electrons, of which the p orbital along the axis of Vzz holds 0.48 electrons, and the two across it 0.50 each on average. These counts move charge from anions to cations, so they compare only between sites with like neighbours, and to about 0.03 electron. In our tests an imbalance of under 0.2 electron followed the gradient poorly. In a few test crystals an s electron was worth about +3.6 mm/s of shift, and a p electron −0.4.", "The remaining notes are on the crystal's structure and ground state.", "Learned potentials relaxed some other structures of this formula and put them higher, and DFT didn't calculate them, so one may still be lower."]}, "run_times": {"this_property": ["r²SCAN single point with electric field gradients (26 atoms, 144 k-points): 30 s on 4 vCPUs (AMD EPYC).", "r²SCAN single point (26 atoms, 144 k-points): 45 s on 4 vCPUs (AMD EPYC).", "Together these used 5.0 vCPU-minutes."]}}